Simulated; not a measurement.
{"formula": "BaLaMnH6", "space_group": "F-43m", "property": "electric field gradients and quadrupole couplings", "method": {"name": "r²SCAN", "program": "dft", "known_error": "In our tests on 74 crystals, 83 quadrupole couplings of various elements lay typically 10% from the measured ones, and within 25% four times in five, though small ones can be far off."}, "notes": ["The gradients are for atoms at rest. Vzz is the tensor's principal value of largest size. A coupling is the size of eQVzz/h, for the isotope's tabulated quadrupole moment Q (Stone, IAEA, INDC(NDS)-0833, 2021).", "Our tests had no ²H."], "structure": {"cell": {"a": 7.58}, "sites": [["Ba", "4a", 0, 0, 0], ["La", "4b", 0.5, 0.5, 0.5], ["Mn", "4c", 0.25, 0.25, 0.25], ["H", "24g", 0.0266, 0.25, 0.25]], "relaxed_in": "r²SCAN", "starting_structure": "a calculated one, made by putting other elements into a structure from the Materials Project or the Crystallography Open Database and relaxing it with the learned potential PET-OMat"}, "values": {"sites": {"Ba": {"Vzz_1e21_V_per_m2": 0.0}, "La": {"Vzz_1e21_V_per_m2": 0.0}, "Mn": {"Vzz_1e21_V_per_m2": 0.0}, "H": {"Vzz_1e21_V_per_m2": 0.63, "asymmetry": 0.12, "Vzz_axis": "along ⟨100⟩ (towards a neighbouring Mn)", "isotope": "2H", "quadrupole_coupling_size_MHz": 0.044, "highest_NQR_line_MHz": 0.034}}}, "ground_state": {"method": "r²SCAN", "program": "dft", "energy_above_hull_meV_per_atom": 48, "magnetic_order": "none"}, "notes_on_the_results": {"notes": ["Among the atoms of H, Vzz lies along 3 different directions.", "The remaining notes are on the crystal's structure and ground state.", "At its size, the gap in r²SCAN is typically 20 to 40% too narrow, by our tests, and can be under half the real one."]}, "run_times": {"this_property": ["r²SCAN single point with electric field gradients (9 atoms, 7×7×7 k-mesh): 11 s on 4 vCPUs (Intel Xeon)."]}}